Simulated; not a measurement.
{"formula": "Zn2WO4", "space_group": "C2/c", "property": "point defect", "of": {"defect": "interstitial Zn"}, "method": {"name": "HSE06 supercell at one k-point, with the atoms held where r²SCAN left them after a search in PBEsol, and corrected for its size", "program": "VASP 6.6.1, with our DFT code for the band gap and the permittivities, and pydefect 0.10.1 for the correction"}, "notes": ["Charges from +2 to 0 were calculated, in a supercell of 70 atoms whose images lie 10.2 Å apart. There, at one mean-value k-point, away from Γ, VASP relaxed eight defect structures with PBEsol, and then, with r²SCAN, the best at each charge that the defect held. A relaxation stops, often at its first step in the second functional, once it is predicted to gain under 4 meV more in the first or 8 meV in the second, and that gain is counted. One that runs out of steps may have up to 50 meV left. The size correction (after Kumagai and Oba) uses a static permittivity of 13 to 31 by axis.", "Only its likeliest places were calculated, so a lower one may have been missed. Only the nearest neighbours are listed, so longer bonds may be left out.", "The remaining notes are on the crystal's structure and ground state.", "The gap in r²SCAN is typically 20 to 30% too narrow, by our tests."], "caution": "Some of these results are doubtful; see the notes after them.", "values": {"host_band_gap_eV": 1.87, "stable_charges": [2, 0], "further_charges_may_be_stable": true, "transition_levels": [{"charges": "+2/0", "above_valence_band_eV": 1.07, "below_conduction_band_eV": 0.8}]}, "structure": {"cell": {"a": 7.924, "b": 10.906, "c": 4.787, "beta": 115.23}, "sites": [["Zn", "8f", 0.1433, 0.1192, 0.4662], ["W", "4e", 0, 0.6029, 0.25], ["O", "8f", 0.1522, 0.4502, 0.1577], ["O", "8f", 0.1512, 0.2948, 0.676]], "relaxed_in": "r²SCAN", "starting_structure": "a calculated one from the Open Quantum Materials Database"}, "ground_state": {"method": "r²SCAN", "program": "our DFT code", "energy_above_hull_meV_per_atom": 92, "magnetic_order": "none"}, "notes_on_the_results": {"notes": ["VASP then ran HSE06 on four of the defect's structures and on the perfect cell, with the atoms held. Those are the states that were stable in r²SCAN or might become so, and the hybrid hasn't tested any other charge. The valence-band top is the perfect cell's highest level, moved by r²SCAN's step from its k-point to the true top, and the gap of 1.9 eV is HSE06's by our DFT code. These values leave out spin–orbit coupling, which narrows the ground state's gap by 0.05 eV.", "As the Fermi level rises through the gap, the defect's charge goes from +2 to 0. (+2/0) lies 1.07 eV above the valence-band top and 0.80 eV below the conduction-band bottom. It takes more than one electron at once (negative U), and there the charge +1 lies 0.22 eV higher. No negative state was found to be stable in the gap.", "Counting from the valence-band top, the study from r²SCAN's energies, in the same gap, has (+2/0) at 1.07 eV.", "At a charge of +2, it has 1 O at 2.23 Å and 4 Zn at 2.39 to 2.52 Å. At a charge of 0, it has 3 O at 1.95 to 2.00 Å, and 2 Zn atoms have moved 1.1 to 1.2 Å off their sites.", "No run was made at a negative charge, since the search stops where PBEsol shows no level of the defect's own for more electrons, so such a state isn't ruled out."], "on_the_method": {"known_error": "This sort of defect wasn't checked systematically, but donors' levels deeper than 0.1 eV were 0.3 eV from measured ones on average, and anion vacancies' 0.5 eV."}}, "run_times": {"this_property": ["Our DFT code, r²SCAN single point (14 atoms, 60 k-points): 7 s on 4 vCPUs (AMD EPYC).", "Our DFT code, HSE06 single point with band energies (14 atoms, 90 k-points, bands at 4 k-points): 2.4 min on 16 vCPUs (AMD EPYC).", "Our DFT code, r²SCAN single point with band energies (14 atoms, 96 k-points, bands at 4 k-points): 11 s on 4 vCPUs (AMD EPYC).", "Our DFT code, r²SCAN DFPT Γ-point phonons, permittivity and Born charges with their ground state (14 atoms, 144 k-points, further k-points of its own for the field's response): 2.7 min on 16 vCPUs (AMD EPYC).", "pydefect, finite-size charge corrections, 18 runs: 2 to 4 s each on 4 vCPUs (AMD EPYC), summing to 42 s.", "Its runs, timed or not, include those on the perfect crystal, and the semilocal search for the defect's structures."]}}